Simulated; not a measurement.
{"formula": "EuAgAs", "space_group": "P6_3/mmc", "property": "magnetic moments under pressure", "method": {"name": "r²SCAN, from cells of slightly less and more volume with the shape and atoms relaxed, at 0 K", "program": "dft", "known_error": "In our tests of r²SCAN on three strongly magnetic metals, the net moment's fall with pressure was within 12% of the measured one in two of them, but three times too small in YFe₂, and in 29 crystals whose d ln m/d ln V was 1 or more, another meta-GGA found no magnetic order in half, and typically differed by a factor of two in the rest."}, "notes": ["The remaining notes are on the crystal's structure and ground state.", "r²SCAN can make the volume of a compound of divalent Eu 5% too small.", "r²SCAN can choose the wrong magnetic order in a metal."], "caution": "The crystal's structure or ground state is in some doubt; see the notes after the results.", "structure": {"cell": {"a": 4.515, "c": 8.039}, "sites": [["Eu", "2a", 0, 0, 0], ["Ag", "2c", "1/3", "2/3", 0.25], ["As", "2d", "1/3", "2/3", 0.75]], "relaxed_in": "r²SCAN", "starting_structure": "a measured one from the Crystallography Open Database"}, "values": {"log_moment_slope_with_log_volume": 0.01, "hydrostatic_bulk_modulus_GPa": 53.7}, "ground_state": {"method": "r²SCAN", "program": "dft", "energy_above_hull_meV_per_atom": 0, "magnetic_order": "ferromagnetic"}, "notes_on_the_results": {"notes": ["With 2% less and more volume (steps of 0.02 in ln V), and the shape and atoms relaxed, in the same magnetic order, the pressure changes by +1.12 and −1.03 GPa, which is a bulk modulus of 53.7 GPa. Each 1% of volume changes a by 0.19% and c by 0.63%.", "The integral of the spin density's size, which is 2.39 μB per atom, changes by −0.01% when squeezed and by +0.01% when stretched, so d ln m/d ln V is 0.01. The net moment doesn't change.", "The remaining notes are on the crystal's structure and ground state.", "r²SCAN puts europium's filled 4f states too high, which often closes a gap, and then makes its magnetic order unreliable. In that functional the crystal's electrons nearly fill whole bands, so the real one may well be a semiconductor."]}, "run_times": {"this_property": ["r²SCAN relaxation in a fixed cell, 5 runs (6 atoms, 726 k-points, spin-polarised, 1 step): 11 to 15 s each on 16 vCPUs (AMD EPYC), summing to 65 s."]}}